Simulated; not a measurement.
{"formula": "BaGa2UBr8", "space_group": "P2/m", "property": "band gap", "method": {"name": "HSE06, without phonons or spin–orbit coupling", "program": "dft", "known_error": "We have no test on such magnets, and in our tests on four magnetic dioxides of actinides HSE06 missed the measured gap by 0.3 eV on average."}, "notes": ["Spin–orbit coupling, which is left out, splits the 5f bands of uranium, and may change this gap markedly.", "Coordinates of k are in the reciprocal axes of the conventional cell.", "The remaining notes are on the crystal's structure and ground state.", "The ground state's moments on uranium are the spins alone, without the orbital moments that spin–orbit coupling brings. The real moments on uranium, and their order, may be quite different, or they may vanish.", "r²SCAN+U can choose the wrong magnetic order, or give one to a crystal that really has none."], "caution": "The crystal's structure or ground state is in some doubt; see the notes after the results.", "values": {"band_gap_eV": 2.26, "gap_type": "direct", "valence_top_at": "zone-boundary point k = (0.5, 0.5, 0)", "conduction_bottom_at": "zone-boundary point k = (0.5, 0.5, 0)", "least_direct_gap_eV": 2.26, "band_gap_with_spin_orbit_eV": null, "sizes_of_the_largest_moments_within_atomic_spheres_μB": {"U": 1.94}}, "structure": {"cell": {"a": 7.177, "b": 9.234, "c": 7.067, "beta": 91.84}, "sites": [["Ba", "1a", 0, 0, 0], ["Ga", "2l", 0.5, 0.2331, 0.5], ["U", "1b", 0, 0.5, 0], ["Br", "2m", 0.2641, 0, 0.374], ["Br", "2n", 0.2103, 0.5, 0.3275], ["Br", "4o", 0.2357, 0.2794, 0.8609]], "relaxed_in": "r²SCAN+U (U = 1 eV on uranium)", "starting_structure": "a calculated one from the Alexandria database"}, "ground_state": {"method": "r²SCAN+U", "program": "dft", "energy_above_hull_meV_per_atom": 134, "band_gap_eV": 1.25, "band_gap_with_spin_orbit_eV": 1.24, "magnetic_order": "ferromagnetic", "kind_of_order_is_decided_in_this_method": false}, "notes_on_the_results": {"notes": ["Both edges belong to the majority spin.", "The conduction bands are as low at a point near k = (0.45, 0.02, 0.3), to within 0.01 eV.", "HSE06 with spin–orbit coupling isn't set up here for magnets. The change that the coupling makes in r²SCAN+U would leave a gap of 2.25 eV, but what it does to this partly filled shell there needn't hold in HSE06.", "The remaining notes are on the crystal's structure and ground state.", "The magnetic order is undecided, since the lowest states are too close to rank with confidence. The spins lie 7.1 Å or more apart and hardly couple, so they would be paramagnetic at all but the lowest temperatures.", "The gap depends on the order: in r²SCAN+U and on the same k-points, another state, with opposed spins and no net moment, has a gap that is 0.06 eV wider."]}, "run_times": {"this_property": ["HSE06 single point with band energies, 2 runs (12 atoms, 20 k-points, bands at 8 k-points, spin-polarised): 22 to 55 min each on 16 vCPUs (Intel Xeon).", "PBEsol+U single point, 2 runs (12 atoms, 8 k-points, spin-polarised): 22 s to 4.2 min each on 4 vCPUs (Intel Xeon).", "PBEsol+U search for the lowest filling of the orbitals (12 atoms, 8 k-points, spin-polarised, light settings): 11 min on 4 vCPUs (Intel Xeon).", "Together these used 22 vCPU-hours."]}}